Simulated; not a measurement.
{"formula": "TlPb2PuBr8", "space_group": "P2/m", "property": "relaxed structure and formation energy", "method": {"name": "r²SCAN+rVV10", "program": "dft", "known_error": "On compounds of Pa to Cm in our tests, with or without rVV10, it missed over 50 measured formation enthalpies by 0.07 to 0.08 eV per atom and 147 volumes by 2.2% on average."}, "notes": ["A learned potential took the relaxation's first steps, and DFT finished it. No distortion of lower symmetry was looked for, except any that an order of spins or orbitals brings, so the crystal may be unstable against one.", "The values with spin–orbit coupling rest on a further run, with no atom moved and the spins started along c. All the others leave it out. With Pa to Cm we haven't tested the coupling's effect on the formation energy against measurement, and it can differ much between functionals and between programs.", "The hull is built from a list of measured and predicted phases of these elements, in the same method. Most of those were relaxed by a learned potential and then loosely by DFT, which in a few left the potential's cell as it was.", "In our tests the cohesive energies of Th to Cm missed by up to 1 eV per atom.", "Without spin–orbit coupling, which lowers free atoms of Tl, Pb, Bi and Po, the cohesive energy is too high.", "The density takes Pu's mass number as 244.", "A label such as Br1 counts that element's sites, in the structure's order.", "Our list of phases has no other structure of this formula, so none was compared.", "A partly filled 5f shell has several states in r²SCAN, and a calculation can end in one that is up to 0.1 eV per atom above the lowest, with another gap and another ranking of the magnetic orders.", "The moments on plutonium are the spins alone, without the orbital moment, which opposes the spin and is usually as large or larger. The real moments on plutonium, and their order, may be quite different, or they may vanish. With five 5f electrons plutonium's real moment is about 1 μB at most, and with six it is zero, so a larger spin here doesn't mean a larger real moment.", "Plutonium has no stable isotope, so this crystal is radioactive.", "With spin–orbit coupling a gap in r²SCAN+rVV10 is usually too narrow, so it needn't be nearer the real one than the gap without.", "r²SCAN+rVV10 can choose the wrong magnetic order, or give one to a crystal that really has none."], "caution": "Some of these results are doubtful; see the notes after them.", "values": {"formation_energy_eV_per_atom": -1.275, "energy_above_hull_meV_per_atom": 72, "cohesive_energy_eV_per_atom": 3.28, "band_gap_eV": 0.97, "gap_is_direct": false, "least_direct_gap_eV": 1.0, "density_g_per_cm3": 5.66, "volume_Å3_per_atom": 36.72, "magnetic_order": "ferromagnetic", "kind_of_order_is_decided_in_this_method": false, "net_moment_μB_per_formula_unit": 5.0, "formation_energy_with_spin_orbit_eV_per_atom": -1.204, "band_gap_with_spin_orbit_eV": 0.81, "dimensions_of_bonding": 3, "is_polar": false, "nearest_neighbours_Å": {"Pu–Br": 2.86, "Pb–Br": 2.94, "Tl–Br": 3.21}, "neighbours": {"Tl": "6 Br (2 at 3.21 and 4 at 3.23 Å) [TlBr₆ octahedron, angles 78 to 102°]", "Pb": "6 Br (2 at 2.94, 2 at 3.02 and 2 at 3.15 Å) [PbBr₆ octahedron, angles 80 to 98°]", "Pu": "6 Br (4 at 2.86 and 2 at 2.91 Å) [PuBr₆ octahedron, angles 87 to 93°]", "Br1": "2 Pb at 2.94 Å and 1 Tl at 3.21 Å", "Br2": "1 Pu at 2.91 Å and 2 Pb at 3.15 Å", "Br3": "1 Pu at 2.86 Å, 1 Pb at 3.02 Å and 1 Tl at 3.23 Å"}, "lowest_mixture_of_other_formulas": [{"formula": "PbBr2", "space_group": "Pnma", "share_of_atoms": 0.5, "formation_energy_eV_per_atom": -1.055, "structure_is_from": "the Materials Project"}, {"formula": "Tl2PuBr5", "space_group": "Pnma", "share_of_atoms": 0.333, "formation_energy_eV_per_atom": -1.49, "structure_is_from": "Alexandria"}, {"formula": "PuBr3", "space_group": "C2/m", "share_of_atoms": 0.167, "formation_energy_eV_per_atom": -1.936, "structure_is_from": "the Materials Project"}], "energy_above_that_mixture_meV_per_atom": 72}, "structure": {"cell": {"a": 6.877, "b": 9.08, "c": 7.057, "beta": 90.84}, "sites": [["Tl", "1a", 0, 0, 0], ["Pb", "2l", 0.5, 0.2476, 0.5], ["Pu", "1b", 0, 0.5, 0], ["Br", "2m", 0.2557, 0, 0.6224], ["Br", "2n", 0.2331, 0.5, 0.6584], ["Br", "4o", 0.2585, 0.2774, 0.1405]], "relaxed_in": "r²SCAN+rVV10", "before_relaxation": {"source": "a calculated one from the Alexandria database", "space_group": "P2/m", "cell": {"a": 6.986, "b": 9.245, "c": 7.246, "beta": 90.77}, "sites": [["Tl", "1a", 0, 0, 0], ["Pb", "2l", 0.5, 0.2481, 0.5], ["Pu", "1b", 0, 0.5, 0], ["Br", "2m", 0.2681, 0, 0.6323], ["Br", "2n", 0.2429, 0.5, 0.6749], ["Br", "4o", 0.246, 0.2801, 0.153]]}}, "notes_on_the_results": {"notes": ["Through its 6 Br, Tl shares edges with 2 Pu, and corners with 8 Pb. Through its 6 Br, Pb shares edges with 2 Pb, and corners with 4 Tl and 4 Pu. Through its 6 Br, Pu shares edges with 2 Tl, and corners with 8 Pb.", "The formation energy is relative to hcp Tl, fcc Pb, distorted δ-Pu (not its usual form, antiferromagnetic in r²SCAN+rVV10, unlike the real metal) and solid Br₂.", "The magnetic order is undecided, since the lowest states are too close to rank with confidence.", "The band gap is indirect, from the zone-boundary point k = (0, 0.5, 0) to the zone-boundary point k = (0.5, 0.5, −0.5). Both edges of the gap belong to the majority spin. The least direct gap within one spin lies at the zone-boundary point k = (0, 0.5, 0). r²SCAN puts the filled 5f levels of plutonium too high and the empty ones too low, so the real gap may be much wider than r²SCAN's, as it was by 1.5 to 2 eV in our tests of three dioxides. Here k is in the reciprocal axes of the conventional cell.", "Spin–orbit coupling changes the gap by at most a third, and on average narrows the direct gaps by under a third of the least one, so the bands are taken not to be inverted by it."]}, "run_times": {"relaxation_and_ground_state": ["The learned potential PET-OMat, first guess at the structure, which DFT may not use (12 atoms): 8 s on 4 vCPUs (AMD EPYC).", "r²SCAN+rVV10 single point, 2 runs (12 atoms, spin-polarised): 1.9 min (32 k-points, light settings) and 2.6 min (24 k-points) on 4 vCPUs (Intel Xeon).", "r²SCAN+rVV10 single point, 13 runs (spin-polarised): from 19 s (24 atoms, 16 k-points, light settings) to 3.4 min (48 atoms, 12 k-points, light settings) on 16 vCPUs, summing to 16 min.", "r²SCAN+rVV10 relaxation, 5 runs (spin-polarised): from 96 s (12 atoms, 96 k-points, 2 steps) to 5.6 min (24 atoms, 48 k-points, 2 steps) on 16 vCPUs, summing to 15 min.", "r²SCAN+rVV10 single point with band energies, 3 runs (12 atoms, spin-polarised): from 36 s (36 k-points, bands at 19 k-points) to 2.4 min (96 k-points, bands at 111 k-points) on 16 vCPUs (Intel Xeon), summing to 4.8 min.", "r²SCAN+rVV10+SOC single point with band energies, 2 runs (12 atoms, 36 k-points): 7.5 min (bands at 19 k-points) and 18 min (with a search for the band edges over many further k-points) on 16 vCPUs (Intel Xeon).", "Together these used 17 vCPU-hours."]}}